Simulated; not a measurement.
{"formula": "Ti4AuSiN2", "space_group": "P-6m2", "property": "orbital make-up of the electronic states", "method": {"name": "r²SCAN, with Löwdin's projections of the states", "program": "our DFT code", "known_error": "In our tests on 61 crystals, our DFT code and VASP agreed within 0.05 eV on a centre and 1 point on a share nine times in ten, but another choice of orbitals often changes a share by 10 to 60% of itself, and typically moves a centre by 0.1 eV, or by 0.3 for an early metal's d and 0.7 for a metal's p."}, "notes": ["Our DFT code projects the states on free atoms' orbitals, made orthogonal by Löwdin's method, and our own script averages over energy, so counts and shares are approximate.", "A shell's centre is the mean energy of the middle 80% of its filled states, over all its element's atoms, and its marks are the means around their 10% and 90% points. Its count includes its share of the bonds, so a formally empty shell has one too.", "What a shell has below the lowest energy that is counted, as in the 2s bands of N, O and F, is left out, so its count can be short.", "Energies are from the Fermi level, and states are counted down to −12 eV. A shell may have gaps between its marks, so its centre is a mean and needn't be a level. Weight in a distant band can pull a mark far out, and the centre too.", "Densities of states are of both spins, and are converged to about 5%, except beside narrow peaks and in dips. Those at the Fermi level are averaged over about 0.1 eV, so beside a steep edge they take in its tail.", "The rest of the states lies in shells that aren't named, such as most elements' outer s, or in no orbital, as between the atoms. Most metals' empty p shells aren't projected on, so their neighbours' counts and shares take in part of that weight.", "These states are calculated without spin–orbit coupling, which would split Au 5d."], "values": {"filled_shells": {"Ti 3d": {"electrons_per_atom": 2.8, "centre_eV": -2.87, "lower_mark_eV": -6.4, "upper_mark_eV": -0.5}, "Au 5d": {"electrons_per_atom": 9.6, "centre_eV": -5.02, "lower_mark_eV": -6.3, "upper_mark_eV": -3.3}, "Si 3p": {"electrons_per_atom": 2.9, "centre_eV": -3.82, "lower_mark_eV": -8.0, "upper_mark_eV": -1.8}, "N 2p": {"electrons_per_atom": 4.1, "centre_eV": -5.74, "lower_mark_eV": -6.9, "upper_mark_eV": -4.7}}, "states_at_the_fermi_level_per_eV_per_atom": 0.39, "mean_states_per_eV_per_atom_in_ranges_from_the_fermi_level": {"−1.5 to 0 eV": 0.48, "−0.3 to 0 eV": 0.31, "0 to 0.3 eV": 0.6, "0 to 1.5 eV": 0.74}, "shares_at_the_fermi_level_percent": {"Ti 3d": 77, "Si 3p": 6, "Au 5d": 5, "N 2p": 3, "the rest": 9}, "states_at_the_fermi_level_per_eV_per_atom_of_its_element": {"Ti 3d": 0.6, "Au 5d": 0.16, "Si 3p": 0.18, "N 2p": 0.044}}, "structure": {"cell": {"a": 3.006, "c": 13.088}, "sites": [["Ti", "2g", 0, 0, 0.3473], ["Ti", "2h", "1/3", "2/3", 0.1711], ["Au", "1a", 0, 0, 0], ["Si", "1d", "1/3", "2/3", 0.5], ["N", "2i", "2/3", "1/3", 0.2564]], "relaxed_in": "r²SCAN", "starting_structure": "a calculated one from the Open Quantum Materials Database"}, "ground_state": {"method": "r²SCAN", "program": "our DFT code", "energy_above_hull_meV_per_atom": 67, "magnetic_order": "none"}, "notes_on_the_results": {"notes": ["Within 1.5 eV of the Fermi level the density of states, per eV and atom and averaged over about 0.1 eV, is highest (1.16) at the upper end of that range. Within 1.5 eV of the Fermi level it is lowest (0.30) at −0.15 eV."]}, "run_times": {"this_property": ["Our DFT code, r²SCAN single point with density of states (8 atoms, 588 k-points, 3,125-point k-mesh for the density of states): 41 s on 4 vCPUs (AMD EPYC)."]}}